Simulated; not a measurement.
{"formula": "LaTe", "space_group": "Fm-3m", "property": "the elastic constants, and the bulk, shear and Young's moduli", "method": {"name": "small strains, starting from the crystal as relaxed in optB86b-vdW", "program": "VASP 6.6.1", "run_in": "optB86b-vdW", "as_run": ["VASP strained the relaxed crystal, in optB86b-vdW."], "in_general": "The cell is strained slightly along each independent direction, its atoms are relaxed, and the elastic constants are read from the stresses, in the ground state's own method and magnetic order. The moduli are Hill's means for a dense polycrystal at 0 K. They say how a perfect crystal gives at first, and nothing of when it yields or breaks. Our DFT code, VASP or ABINIT gives the forces and stresses, and our own scripts fit the constants to them. Outside our DFT code they also relax the atoms, and they correct VASP's stress for its cutoff."}, "notes": ["VASP strained the relaxed crystal, in optB86b-vdW."], "caution": "Some of these results are doubtful; see the notes after them.", "values": {"bulk_modulus_in_GPa": 60, "shear_modulus_in_GPa": 23, "Young's_modulus_in_GPa": 61}, "structure": {"cell": {"a": 6.439}, "sites": [["La", "4a", 0, 0, 0], ["Te", "4b", 0.5, 0.5, 0.5]], "relaxed_in": "optB86b-vdW", "starting_structure": "a measured one from the Crystallography Open Database"}, "notes_on_the_results": {"notes": ["Elastic constants in GPa (atoms relaxed under strains of about 2%): C₁₁ = 156, C₁₂ = 11.7, C₄₄ = 7.7.", "A polycrystal, by Hill's mean: bulk modulus 59.9 GPa, shear modulus 22.8 GPa, Young's modulus 60.7 GPa, Poisson's ratio 0.33. The crystal is so anisotropic that the mean is only a rough guide, since Reuss's and Voigt's bounds put the shear modulus between 12.0 and 33.6 GPa."]}, "run_times": {"this_calculation": ["The learned potential PET-OMat, finite-difference Hessian to precondition DFT's relaxation, 2 runs (2 atoms): 1 s each on 4 vCPUs (AMD EPYC).", "VASP, optB86b-vdW relaxation in a fixed cell for the elastic constants, 2 runs (2 atoms, 18×18×18 k-mesh, 1 step): 93 s to 1.9 min each on 16 vCPUs.", "Together these used 56 vCPU-minutes."]}}